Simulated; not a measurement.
{"formula": "BaLaCoO4", "space_group": "Cm", "property": "plasma frequency and Fermi velocity", "method": {"name": "r²SCAN+U (U = 2.3 eV on Co)", "program": "The DFT code and BoltzTraP2 26.3.1", "known_error": "In our tests on 28 metals, its plasma frequencies missed the measured ones by 13% in the median and were mostly too high, most of all in the magnets Fe and FeSn, at 1.7 and 2.6 times the measured."}, "notes": ["BoltzTraP2 interpolated the bands from 1587 irreducible k-points. The sums over the Fermi surface are at 300 K, without spin–orbit coupling. The plasma frequency is Drude's, unscreened. All electrons are taken to have one mean free path λ, which isn't calculated. Correlations that make electrons heavier are left out.", "These figures depend on the U, and this method can leave a real Mott insulator metallic.", "These are the figures of the magnetic order that is given, and can change much with that order.", "The remaining notes are on the crystal's structure and ground state.", "r²SCAN+U can choose the wrong magnetic order, or give one to a crystal that really has none.", "With a U, an order of the d orbitals can distort a crystal far more than it really does."], "caution": "The crystal's structure or ground state is in some doubt; see the notes after the results.", "structure": {"cell": {"a": 5.547, "b": 5.532, "c": 6.973, "beta": 113.15}, "sites": [["Ba", "2a", 0, 0, 0], ["La", "2a", 0.2861, 0, 0.5625], ["Co", "2a", 0.6467, 0, 0.2872], ["O", "2a", 0.4727, 0, 0.9388], ["O", "2a", 0.7985, 0, 0.601], ["O", "4b", 0.4059, 0.2498, 0.3081]], "relaxed_in": "r²SCAN+U (U = 2.3 eV on Co)", "starting_structure": "a calculated one from the Alexandria database"}, "values": {"plasma_frequency_eV": 2.08, "rms_fermi_velocity_1e5_m_per_s": 4.41, "resistivity_times_mean_free_path_1e-16_ohm_m2": 51.2, "lowest_plasma_frequency_eV": 0.59, "highest_plasma_frequency_eV": 2.52, "resistivity_times_mean_free_path_along_best_axis_1e-16_ohm_m2": 35.0, "resistivity_times_mean_free_path_along_worst_axis_1e-16_ohm_m2": 583, "spin_polarisation_of_current_percent": 100}, "ground_state": {"method": "r²SCAN+U", "program": "dft", "energy_above_hull_meV_per_atom": 54, "magnetic_order": "ferromagnetic", "kind_of_order_is_decided_in_this_method": false}, "notes_on_the_results": {"notes": ["The plasma frequency is 2.52 eV along a, 2.50 along b and 0.59 normal to the ab plane, with a root mean square of 2.08.", "The resistivity times λ is 35.0 × 10⁻¹⁶ Ω m² along a, 35.3 along b and 583 normal to the ab plane, with a harmonic mean of 51.2.", "The mean plasma frequency is 2.08 eV for the majority spin and 0.00 eV for the minority spin, which add in squares. In these sums the two spins have 0.12 and 0.00 states per eV and atom. With one relaxation time, the current's spin polarisation is 100%, in favour of the majority spin.", "The remaining notes are on the crystal's structure and ground state.", "The crystal's structure is within 0.1 Å of space group I4mm.", "The crystal's relaxation began in space group I4mm with 7 atoms in the primitive cell, and didn't keep that symmetry.", "The crystal lies 54 meV per atom above another structure of this formula, one built by analogy with a form of BaLaGaO₄, in space group P2_12_12_1.", "The magnetic order is undecided, since the lowest states are too close to rank with confidence.", "The crystal comes out as a metal with its U, which suits insulators: a U favours moments, and an order of charges or orbitals that would open a gap can be missed."]}, "run_times": {"this_property": ["r²SCAN+U single point with band energies, 6 runs (7 atoms, 945 k-points, spin-polarised): from 34 s (bands at 230 k-points) to 50 s (bands at 589 k-points) on 16 vCPUs (AMD EPYC), summing to 4.3 min.", "BoltzTraP2, band interpolation and Boltzmann transport, 3 runs (7 atoms, 4 bands): from 4 s (230 irreducible k-points) to 11 s (1,587 irreducible k-points) on 4 vCPUs (AMD EPYC), summing to 20 s.", "Together these used 70 vCPU-minutes."]}}